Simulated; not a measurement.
{"formula": "GaAl3O6", "space_group": "P-1", "property": "Bader charges", "method": {"name": "r²SCAN, with Bader's analysis of the density", "program": "our DFT code", "known_error": "In our tests on over 100 crystals, our DFT code's and VASP's mean charges of an element differed by 0.01 e in the median, and by about 0.3 e at most, in perchlorates, where our DFT code's match a calculation with all the electrons."}, "notes": ["Sites are numbered by element in the order of the structure's list, and are given only where an element's atoms differ by 0.05 e or more.", "A Bader charge is not an oxidation state: in a salt it's usually smaller, and in an alloy it also counts how the atoms share the space.", "Our own script averages the atoms' charges, and gives any maximum of the density on a bond between two like atoms of a non-metal or metalloid to those atoms.", "The remaining notes are on the crystal's structure and ground state.", "The gap in r²SCAN is typically 20 to 30% too narrow, by our tests."], "structure": {"cell": {"a": 5.67, "b": 5.864, "c": 6.13, "alpha": 76.17, "beta": 76.28, "gamma": 89.99}, "sites": [["Ga", "2i", 0.2041, 0.2051, 0.181], ["Al", "2i", 0.2035, 0.7043, 0.1822], ["Al", "2i", 0.3173, 0.0799, 0.6822], ["Al", "2i", 0.3179, 0.579, 0.6813], ["O", "2i", 0.1093, 0.3299, 0.6803], ["O", "2i", 0.1165, 0.8329, 0.6678], ["O", "2i", 0.2577, 0.5078, 0.003], ["O", "2i", 0.2586, 0.9907, 0.0034], ["O", "2i", 0.433, 0.6613, 0.3453], ["O", "2i", 0.4389, 0.1643, 0.3518]], "relaxed_in": "r²SCAN", "starting_structure": "an ordered model of a disordered alloy, made by putting other elements into a structure from the Materials Project or the Crystallography Open Database and relaxing it with the learned potential PET-OMat"}, "values": {"mean_charges_e": {"Ga": 1.95, "Al": 2.58, "O": -1.62}, "charges_of_unlike_sites_e": {"O1": -1.71, "O2": -1.54, "O3": -1.57, "O4": -1.57, "O5": -1.73, "O6": -1.58}, "mean_basin_volumes_Å3": {"Ga": 8.2, "Al": 3.3, "O": 13.0}}, "ground_state": {"method": "r²SCAN", "program": "our DFT code", "energy_above_hull_meV_per_atom": 12, "magnetic_order": "none"}, "run_times": {"this_property": ["Our DFT code, r²SCAN single point with Bader charges (20 atoms, 200 k-points): 11 s on 16 vCPUs (AMD EPYC)."]}}